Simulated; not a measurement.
{"series": "Core levels after a step on bare Ta(110): HfL₄ dissociates at its bond to L", "what_changes": "the ligand L", "about": "These values are gathered from the members' own records, and the series may have further members that aren't given here. A pair of members is compared in the methods that have both. The methods disagree on it if two put it in opposite orders, each by more than any stated margin, and it's otherwise too close to tell if one is within that margin. Signs are counted likewise. A percentage is null where the mean size is within the margin. Agreement between methods doesn't show that they're right.", "quantities": [{"quantity": "Hf 4f7/2 binding energy from the Fermi level, in eV", "methods_and_checks": ["Plane-wave PAW DFT in VASP 6.6.1, as the difference of total energies with and without a core hole, corrected on a surface for the hole's periodic images. Each functional takes the same structure, which r²SCAN+rVV10 in our DFT code relaxed, mostly from a learned potential's proposal. Each element's binding energies are tied to one measured line, so the functionals' agreement on their size shows little, and it's their changes between members that test them. The runs have a frozen core, and on our test molecules r²SCAN's 2p shifts of Al, Si, P and S were on average 6 to 7% larger than all-electron PySCF's, by up to 0.6 eV, and some metals' were off by as large a share or more. A small shift whose initial- and final-state parts nearly cancel can be off by a larger one. A member with unlike atoms of an element gives the sort that its note names. Unless the quantity names an element, that atom can be of another element from one member to the next, as the one that binds comes first. Outside metals each face has its own zero, its vacuum level, so a change of binding energy between faces includes that of their potentials, and spectra wouldn't show it as it stands. Members can differ in their site and coverage, and their own records have the known errors."], "members": [{"member": "Cl", "note": "4f7/2 of Hf in Cl3Hf, bonded to 3 Cl, and to 3 Ta of the surface; its sort is unchecked against measurements", "r²SCAN": 15.07, "RPBE": 15.01, "PBEsol": 14.98}, {"member": "NMe₂", "note": "4f7/2 of Hf in C6H18HfN3, bonded to 3 N, and to Ta of the surface; its sort is unchecked against measurements", "r²SCAN": 14.88, "RPBE": 14.81, "PBEsol": 14.72}], "agreement": {"margin": 0.1, "all methods": {"on_each_member's_sign": {"agree": 2, "disagree": 0}, "on_each_pair's_order": {"agree": 1, "disagree": 0}}, "RPBE against r²SCAN": {"on_each_member's_sign": {"agree": 2, "disagree": 0}, "on_each_pair's_order": {"agree": 1, "disagree": 0}, "mean_difference": -0.065, "mean_absolute_difference_as_percent_of_the_mean_size": 0.4, "mean_absolute_difference_in_changes_between_members_as_percent_of_their_mean_size": 5.3}, "PBEsol against r²SCAN": {"on_each_member's_sign": {"agree": 2, "disagree": 0}, "on_each_pair's_order": {"agree": 1, "disagree": 0}, "mean_difference": -0.125, "mean_absolute_difference_as_percent_of_the_mean_size": 0.8, "mean_absolute_difference_in_changes_between_members_as_percent_of_their_mean_size": 36.8}}}, {"quantity": "shift from the substrate's own line, of a surface atom that the species has changed, in eV", "methods_and_checks": ["Plane-wave PAW DFT in VASP 6.6.1, as the difference of total energies with and without a core hole, corrected on a surface for the hole's periodic images. Each functional takes the same structure, which r²SCAN+rVV10 in our DFT code relaxed, mostly from a learned potential's proposal. Each element's binding energies are tied to one measured line, so the functionals' agreement on their size shows little, and it's their changes between members that test them. The runs have a frozen core, and on our test molecules r²SCAN's 2p shifts of Al, Si, P and S were on average 6 to 7% larger than all-electron PySCF's, by up to 0.6 eV, and some metals' were off by as large a share or more. A small shift whose initial- and final-state parts nearly cancel can be off by a larger one. A member with unlike atoms of an element gives the sort that its note names. Unless the quantity names an element, that atom can be of another element from one member to the next, as the one that binds comes first. Outside metals each face has its own zero, its vacuum level, so a change of binding energy between faces includes that of their potentials, and spectra wouldn't show it as it stands. Members can differ in their site and coverage, and their own records have the known errors."], "members": [{"member": "Cl", "note": "4f7/2 of surface Ta bonded to 10 Ta, and to Cl of the species; its sort is unchecked against measurements", "r²SCAN": 0.47, "RPBE": 0.43, "PBEsol": 0.44}, {"member": "NMe₂", "note": "4f7/2 of surface Ta bonded to 10 Ta, and to N of the species; its sort is unchecked against measurements", "r²SCAN": 0.6, "RPBE": 0.56, "PBEsol": 0.57}], "agreement": {"margin": 0.1, "all methods": {"on_each_member's_sign": {"agree": 2, "disagree": 0}, "on_each_pair's_order": {"agree": 1, "disagree": 0}}, "RPBE against r²SCAN": {"on_each_member's_sign": {"agree": 2, "disagree": 0}, "on_each_pair's_order": {"agree": 1, "disagree": 0}, "mean_difference": -0.04, "mean_absolute_difference_as_percent_of_the_mean_size": 7.5, "mean_absolute_difference_in_changes_between_members_as_percent_of_their_mean_size": 0.0}, "PBEsol against r²SCAN": {"on_each_member's_sign": {"agree": 2, "disagree": 0}, "on_each_pair's_order": {"agree": 1, "disagree": 0}, "mean_difference": -0.03, "mean_absolute_difference_as_percent_of_the_mean_size": 5.6, "mean_absolute_difference_in_changes_between_members_as_percent_of_their_mean_size": 0.0}}}]}